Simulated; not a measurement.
{"formula": "FePt5P", "space_group": "P4/mmm", "property": "orbital make-up of the electronic states", "method": {"name": "r²SCAN, with Löwdin's projections of the states", "program": "our DFT code", "known_error": "In our tests on 61 crystals, our DFT code and VASP agreed within 0.05 eV on a centre and 1 point on a share nine times in ten, but another choice of orbitals often changes a share by 10 to 60% of itself, and typically moves a centre by 0.1 eV, or by 0.3 for an early metal's d and 0.7 for a metal's p."}, "notes": ["Our DFT code projects the states on free atoms' orbitals, made orthogonal by Löwdin's method, and our own script averages over energy, so counts and shares are approximate.", "A shell's centre is the mean energy of the middle 80% of its filled states, over all its element's atoms, and its marks are the means around their 10% and 90% points. Its count includes its share of the bonds, so a formally empty shell has one too.", "Energies are from the Fermi level, and states are counted down to −12 eV, or −17 for P 3p. A shell may have gaps between its marks, so its centre is a mean and needn't be a level. Weight in a distant band can pull a mark far out, and the centre too.", "Densities of states are of both spins, and are converged to about 5%, except beside narrow peaks and in dips. Those at the Fermi level are averaged over about 0.1 eV, so beside a steep edge they take in its tail.", "The rest of the states lies in shells that aren't named, such as most elements' outer s, or in no orbital, as between the atoms. Most metals' empty p shells aren't projected on, so their neighbours' counts and shares take in part of that weight.", "These states are calculated without spin–orbit coupling, which would split Pt 5d.", "The remaining notes are on the crystal's structure and ground state.", "r²SCAN can give a metal moments that are too large, or that the real one lacks, and can choose the wrong order."], "structure": {"cell": {"a": 3.907, "c": 6.854}, "sites": [["Fe", "1a", 0, 0, 0], ["Pt", "1c", 0.5, 0.5, 0], ["Pt", "4i", 0, 0.5, 0.2879], ["P", "1d", 0.5, 0.5, 0.5]], "relaxed_in": "r²SCAN", "starting_structure": "a calculated one, made by putting other elements into a structure from the Materials Project or the Crystallography Open Database and relaxing it with the learned potential PET-OMat"}, "values": {"filled_shells": {"Fe 3d": {"electrons_per_atom": 6.3, "centre_eV": -4.7, "lower_mark_eV": -6.4, "upper_mark_eV": -1.9}, "Pt 5d": {"electrons_per_atom": 9.0, "centre_eV": -3.96, "lower_mark_eV": -6.6, "upper_mark_eV": -1.5}, "P 3p": {"electrons_per_atom": 3.5, "centre_eV": -6.6, "lower_mark_eV": -8.7, "upper_mark_eV": -2.0}}, "states_at_the_fermi_level_per_eV_per_atom": 0.27, "mean_states_per_eV_per_atom_in_ranges_from_the_fermi_level": {"−1.5 to 0 eV": 0.52, "−0.3 to 0 eV": 0.17, "0 to 0.3 eV": 0.88, "0 to 1.5 eV": 0.73}, "shares_at_the_fermi_level_percent": {"Pt 5d": 43, "Fe 3d": 41, "P 3p": 4, "the rest": 12}, "states_at_the_fermi_level_per_eV_per_atom_of_its_element": {"Fe 3d": 0.78, "Pt 5d": 0.16, "P 3p": 0.086}}, "ground_state": {"method": "r²SCAN", "program": "our DFT code", "energy_above_hull_meV_per_atom": 0, "magnetic_order": "antiferromagnetic"}, "notes_on_the_results": {"notes": ["Within 1.5 eV of the Fermi level the density of states, per eV and atom and averaged over about 0.1 eV, is highest (1.31) at +0.35 eV. It stays above half of that from +0.08 to +0.72 eV. Within 1.5 eV of the Fermi level it is lowest (0.17) at −0.15 eV."]}, "run_times": {"this_property": ["Our DFT code, r²SCAN single point with density of states (14 atoms, 324 k-points, 1,700-point k-mesh for the density of states, spin-polarised): 78 s on 16 vCPUs (AMD EPYC)."]}}